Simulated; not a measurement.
{"formula": "PrMn7O12", "space_group": "C2/m", "property": "Bader charges", "method": {"name": "r²SCAN+U (U = 1.7 eV on Mn), with Bader's analysis of the density", "program": "our DFT code", "known_error": "In our tests on ten compounds of lanthanides with 4f in the core, our DFT code's charge on the lanthanide was 0.03 to 0.08 e higher than VASP's, and no other element's differed by more."}, "notes": ["Sites are numbered by element in the order of the structure's list, and are given only where an element's atoms differ by 0.05 e or more.", "A Bader charge is not an oxidation state: in a salt it's usually smaller, and in an alloy it also counts how the atoms share the space.", "Our own script averages the atoms' charges, and gives any maximum of the density on a bond between two like atoms of a non-metal or metalloid to those atoms.", "Electrons between the atoms, as in an electride, count as an atom's unless the density has a maximum there.", "The remaining notes are on the crystal's structure and ground state.", "The crystal's structure is within 0.1 Å of space group Im-3.", "Pr is calculated as trivalent, with its 4f electrons held in the core, so their moment and levels are left out. Its PAW file is pslibrary's, regenerated with an added f projector that was set by agreement with VASP.", "r²SCAN+U can choose the wrong magnetic order, or give one to a crystal that really has none."], "caution": "The crystal's structure or ground state is in some doubt; see the notes after the results.", "values": {"mean_charges_e": {"Pr": 2.24, "Mn": 1.81, "O": -1.24}, "charges_of_unlike_sites_e": {"Mn1": 1.79, "Mn2": 1.79, "Mn3": 1.79, "Mn4": 1.85, "Mn5": 1.79}, "mean_basin_volumes_Å3": {"Pr": 15.4, "Mn": 8.2, "O": 11.4}}, "structure": {"cell": {"a": 10.568, "b": 7.463, "c": 7.473, "beta": 134.81}, "sites": [["Pr", "2a", 0, 0, 0], ["Mn", "2b", 0, 0.5, 0], ["Mn", "2c", 0, 0, 0.5], ["Mn", "2d", 0, 0.5, 0.5], ["Mn", "4e", 0.25, 0.25, 0], ["Mn", "4f", 0.25, 0.25, 0.5], ["O", "4i", 0.1732, 0, 0.8662], ["O", "4i", 0.1765, 0, 0.4851], ["O", "8j", 0.0057, 0.3083, 0.8308], ["O", "8j", 0.1917, 0.3247, 0.6922]], "relaxed_in": "r²SCAN+U (U = 1.7 eV on Mn)", "starting_structure": "a calculated one from the Materials Project"}, "ground_state": {"method": "r²SCAN+U", "program": "our DFT code", "energy_above_hull_meV_per_atom": 12, "magnetic_order_without_4f_moments": "ferromagnetic", "kind_of_order_is_decided_in_this_method": false}, "notes_on_the_results": {"notes": ["The remaining notes are on the crystal's structure and ground state.", "The crystal comes out as a metal with its U, which suits insulators: a U favours moments, and an order of charges or orbitals that would open a gap can be missed."]}, "run_times": {"this_property": ["Our DFT code, r²SCAN+U single point with Bader charges (20 atoms, 500 k-points, spin-polarised): 94 s on 16 vCPUs (AMD EPYC)."]}}